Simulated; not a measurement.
{"formula": "C8H7NdO9", "space_group": "P-1", "property": "surface energy and band edges", "of": {"face": "(0 1 1)", "termination": "H, with half a plane of H at 0.17 Å and O at 0.58 Å beneath it as cut"}, "method": {"name": "r²SCAN+rVV10 on a slab, with HSE06 for the band edges that are marked so", "program": "our DFT code", "known_error": "In our tests on ten faces, ionisation energies were on average 0.4 eV off in HSE06 and 0.8 in r²SCAN, and up to 1.1 and 1.7 too low (MgO), and seven faces' affinities 0.3 and 0.4 eV off on average, and up to 0.9 and 1.2; the surface energy is untested."}, "notes": ["The cut isn't flat, but goes round some atoms.", "The cut breaks 8.9 Nd–O (2.50 to 2.73 Å) bonds per nm², besides 5.9 H···O (1.77 to 1.78 Å) hydrogen bonds, for the two new faces together.", "The band edges leave out the 4f levels of Nd, which may really lie in the gap and set the ionisation energy or the affinity.", "The slab is bare and stoichiometric. A learned potential (PET-OMat) chose its cut and starting positions, from which r²SCAN+rVV10 relaxed it, with its middle held. A reconstruction may have been missed.", "The remaining notes are on the crystal's structure and ground state.", "Nd is calculated as trivalent, with its 4f electrons held in the core, so their moment and levels are left out. Its PAW file is pslibrary's, regenerated with an added f projector that was set by agreement with VASP.", "The gap in r²SCAN+rVV10 is usually too narrow, but the 4f levels that are left out, above all Pr's and Tb's, can really lie inside a wide gap, and make the real one narrower still."], "caution": "Some of these results are doubtful; see the notes after them.", "values": {"surface_energy_J_per_m2": 0.57, "ionisation_energy_eV": 6.59, "electron_affinity_eV": 1.82, "ionisation_energy_hse06_eV": 7.42, "electron_affinity_hse06_eV": 1.35, "gap_at_face_eV": 4.77, "tensile_surface_stress_averaged_over_directions_N_per_m": 0.1, "outer_atoms_move_out_from_slab_middle_A": {"H": 0.91}}, "structure": {"cell": {"a": 7.014, "b": 7.972, "c": 9.227, "alpha": 67.77, "beta": 86.26, "gamma": 83.59}, "sites": [["Nd", "2i", 0.2463, 0.0058, 0.3669], ["H", "2i", 0.0445, 0.6765, 0.2444], ["H", "2i", 0.2355, 0.6988, 0.038], ["H", "2i", 0.253, 0.4578, 0.9045], ["H", "2i", 0.3307, 0.0879, 0.8633], ["H", "2i", 0.3571, 0.4457, 0.5848], ["H", "2i", 0.4205, 0.7712, 0.7249], ["H", "2i", 0.422, 0.358, 0.1704], ["C", "2i", 0.0331, 0.1964, 0.9981], ["C", "2i", 0.0818, 0.2897, 0.8274], ["C", "2i", 0.1126, 0.6455, 0.7027], ["C", "2i", 0.2001, 0.4557, 0.7961], ["C", "2i", 0.2353, 0.1257, 0.6405], ["C", "2i", 0.2558, 0.1968, 0.7667], ["C", "2i", 0.3585, 0.3748, 0.712], ["C", "2i", 0.4383, 0.6578, 0.234], ["O", "2i", 0.0624, 0.3122, 0.2822], ["O", "2i", 0.0754, 0.0967, 0.6047], ["O", "2i", 0.1401, 0.7773, 0.9506], ["O", "2i", 0.1587, 0.102, 0.0896], ["O", "2i", 0.2319, 0.7511, 0.6148], ["O", "2i", 0.3232, 0.7563, 0.2853], ["O", "2i", 0.388, 0.0993, 0.5668], ["O", "2i", 0.3939, 0.5933, 0.1367], ["O", "2i", 0.4678, 0.2288, 0.2166]], "relaxed_in": "r²SCAN+rVV10", "starting_structure": "a measured one from the Crystallography Open Database", "slab": {"atoms": 150, "thickness_A": 21.0, "surface_cell": {"a": 7.01, "b": 9.65, "gamma": 88.3}}}, "ground_state": {"method": "r²SCAN+rVV10", "program": "our DFT code", "energy_above_hull_meV_per_atom": 126, "magnetic_order_without_4f_moments": "none"}, "notes_on_the_results": {"notes": ["Relaxing moves O atoms by up to 2.1 Å, so the values are of a face that has rearranged, and may no longer end as it was cut."]}, "run_times": {"this_property": ["The learned potential PET-OMat, first guess at the structure, which DFT may not use (50 atoms): 25 s on 4 vCPUs (AMD EPYC).", "The learned potential PET-OMat, screening and relaxations of candidate slabs, 4 runs: from 5.3 min (at most 128 atoms, 1 face) to 16 min (at most 200 atoms, 4 faces) on 16 vCPUs (AMD EPYC), summing to 45 min.", "Our DFT code, r²SCAN+rVV10 relaxation in a fixed cell, 6 runs (cell with vacuum): from 48 s (100 atoms, 9 k-points, 10 steps) to 2.4 min (100 atoms, 6 k-points, 23 steps) on 16 vCPUs (AMD EPYC), summing to 8.2 min.", "Our DFT code, r²SCAN+rVV10 single point, 12 runs: from 10 s (50 atoms, 3×3×3 k-mesh) to 44 s (150 atoms, 9 k-points, cell with vacuum) on 16 vCPUs (AMD EPYC), summing to 4.8 min.", "Our DFT code, r²SCAN+rVV10 single point with band energies, 5 runs: from 7 s (50 atoms, 12 k-points, bands at 1 k-point) to 82 s (150 atoms, 9 k-points, bands at 20 k-points, cell with vacuum) on 16 vCPUs (AMD EPYC), summing to 4.0 min.", "Our DFT code, HSE06 single point, 4 runs: from 2.2 min (50 atoms, 12 k-points) to 77 min (100 atoms, 4 k-points, cell with vacuum) on 16 vCPUs (AMD EPYC), summing to 3.5 h.", "Together these used 72 vCPU-hours.", "These runs were for 3 cuts of its faces together."]}}